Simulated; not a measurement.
{"material": "amorphous Nb₆₂Ti₂₃Zr₁₅ oxide", "nominal_atomic_percent": {"Nb": 18.73, "O": 69.79, "Ti": 6.95, "Zr": 4.53}, "how_its_cells_were_made": "The learned potential PET-MAD-S 1.6 cooled 6 melts of about 100 atoms (starting temperature 3100 to 3600 K) at 68 to 80 K/ps, with its pressure corrected to DFT's, to 45% of their starting temperature, and then to 300 K in a few ps. VASP, in r²SCAN+rVV10 without spin, then relaxed each glass's atoms and volume at 0 K. Springs kept the hot anions from pairing. So fast a quench leaves more disorder than a real glass has, and the composition may really crystallise or unmix.", "cell": "Number 5 of 6. One cell's values scatter about the glass's.", "atoms_in_the_cell": {"Nb": 18, "O": 69, "Ti": 7, "Zr": 5}, "structure": {"method": "A learned potential's quench, last relaxed in r²SCAN+rVV10 by our DFT code.", "cubic_cell_side_angstrom": 11.172, "positions_angstrom": {"Nb": [[5.32, 5.9, 8.66], [0.01, 9.39, 4.01], [8.23, 5.77, 7.21], [0.32, 5.24, 0.55], [6.44, 5.18, 4.34], [3.2, 0.26, 4.61], [7.23, 8.9, 7.01], [2.58, 3.63, 6.84], [1.73, 8.02, 10.36], [8.28, 3.88, 1.2], [5.36, 5.08, 1.27], [2.8, 5.06, 3.29], [7.01, 7.43, 0.17], [6.74, 10.07, 2.01], [5.79, 2.22, 6.34], [8.52, 2.42, 8.83], [7.12, 10.85, 10.17], [8.57, 0.54, 4.91]], "O": [[3.4, 6.99, 3.77], [8.68, 0.43, 9.31], [10.28, 9.77, 1.04], [10.83, 0.91, 10.95], [1.29, 11.03, 4.93], [5.81, 6.82, 4.68], [5.94, 1.11, 10.04], [7.19, 5.5, 0.25], [7.05, 1.83, 7.69], [10.35, 2.13, 8.65], [10.0, 6.14, 7.84], [5.52, 0.41, 1.47], [0.69, 3.08, 6.56], [4.86, 4.7, 3.19], [5.5, 6.9, 1.5], [8.08, 5.29, 5.46], [5.6, 8.97, 6.21], [0.92, 0.31, 7.73], [9.74, 5.05, 1.4], [5.24, 9.28, 2.67], [9.96, 9.4, 8.37], [6.31, 9.41, 0.01], [0.87, 7.61, 8.41], [2.87, 8.33, 0.65], [11.12, 8.73, 5.76], [1.36, 5.33, 7.25], [3.53, 5.02, 8.38], [10.03, 10.86, 3.6], [10.1, 1.21, 5.76], [10.68, 4.66, 10.15], [3.45, 4.97, 1.31], [8.06, 10.43, 6.12], [5.73, 3.94, 5.55], [4.28, 2.72, 7.35], [2.54, 7.85, 6.2], [1.24, 5.6, 2.48], [10.23, 8.04, 3.11], [5.76, 7.22, 9.92], [8.74, 7.66, 10.81], [4.94, 0.84, 5.4], [1.04, 9.71, 10.07], [3.19, 7.64, 9.2], [6.94, 9.7, 8.65], [7.45, 1.97, 5.04], [1.32, 3.57, 0.65], [4.48, 6.7, 7.04], [9.0, 3.93, 7.69], [2.92, 4.64, 5.29], [8.93, 2.36, 1.98], [0.15, 7.27, 0.42], [6.22, 3.19, 1.14], [6.69, 4.73, 8.18], [7.82, 8.42, 1.83], [8.73, 7.74, 6.5], [0.58, 1.34, 2.25], [1.53, 9.24, 2.97], [2.37, 3.22, 3.19], [7.33, 4.87, 2.67], [2.54, 1.81, 5.77], [3.48, 2.25, 0.32], [4.88, 4.75, 10.45], [7.53, 10.96, 3.39], [6.84, 7.06, 7.75], [3.17, 0.73, 2.86], [8.05, 11.15, 0.66], [1.84, 5.83, 10.54], [3.65, 9.58, 4.59], [8.28, 3.14, 10.53], [1.79, 3.32, 8.84]], "Ti": [[2.07, 2.13, 1.82], [4.22, 7.84, 5.5], [5.25, 1.79, 0.47], [0.73, 1.18, 6.21], [10.53, 8.05, 7.4], [2.51, 6.77, 7.68], [9.81, 8.15, 1.28]], "Zr": [[2.9, 4.11, 10.35], [11.08, 4.21, 8.22], [10.87, 11.08, 9.24], [10.03, 0.6, 1.49], [3.37, 8.56, 2.55]]}}, "density": {"method": "The volume that VASP's r²SCAN+rVV10 gave after the learned potential's quench.", "known_error": "It was 4% from the measured density (root mean square) in 45 oxide glasses and dense films.", "g_per_cm3": 4.25}, "thermal_conductivity": {"method": "Calculated by the harmonic theory of Allen and Feldman, in r²SCAN+rVV10 without spin, by our plane-wave PAW DFT code. That relaxed the cell's atoms again at its volume, to 0.003 eV/Å, and found its force constants by perturbation theory, at 500 eV and Γ. They were interpolated to 4×4×4 wavevectors, with the long-ranged forces of the Born charges. A mode's diffusivity sums its couplings to the others by the heat flux, and we gave that sum's delta function a Gaussian's standard deviation of 1.1 meV, which is four spacings of the lower half of the modes. The modes have Bose–Einstein statistics, and the structure is frozen at every temperature. Anharmonicity, the long free paths of sound waves, any electrons' heat and a film's interfaces are left out.", "known_error": "It usually reads low, and it failed its check on films. For about 55 bulk oxide glasses at room temperature, it gave a median 0.8 of the measured value, and 0.65 to 1.1 for eight in ten. About a quarter of those were measured as diffusivities, which we multiplied by our own heat capacities. For 19 oxide and nitride films the median was 0.8 too, but that range was 0.5 to 1.6, and it predicted the changes between one laboratory's films no better than assuming none. In–Zn and In–Ga–Zn oxides read 0.45 to 0.75, and no oxide of Hf or Zr could be checked. Other temperatures are nearly unchecked, and the cold values can be much lower still, as Si₃N₄'s was at 100 K.", "at_300_k_w_per_m_k": 0.824, "along_x_y_and_z_at_300_k_w_per_m_k": [0.851, 0.79, 0.83], "by_temperature_w_per_m_k": {"100 K": 0.421, "150 K": 0.577, "200 K": 0.687, "250 K": 0.766, "300 K": 0.824, "400 K": 0.899, "500 K": 0.942, "600 K": 0.968}}, "dielectric_response": {"method": "Perturbation theory in r²SCAN+rVV10 by our DFT code, on a shifted 2×2×2 mesh, with the ions' part from the harmonic modes at Γ. One soft mode can dominate that part in a cell.", "known_error": "These weren't themselves checked against measurements. In 356 oxide cells both constants were a median 2% above those of a method in VASP, whose static constant erred by about 25% against measured oxides. That one was 1.6 to 1.8 times too high for five of nine films with much La or Zr, and only 0.4 to 0.6 of the four highest measured constants, those of Nb₂O₅, SrTa₂O₆, LaLuO₃ and a bismuth borate.", "electronic_dielectric_constant": 4.58, "static_dielectric_constant": 20.4, "mean_born_charges_e": {"Nb": 6.19, "O": -2.53, "Ti": 4.96, "Zr": 5.64}}, "run_times": ["r²SCAN+rVV10 relaxation, perturbation theory with a field and Allen–Feldman sums in our DFT code (99 atoms): 588 s on 16 vCPUs (AMD EPYC)."]}